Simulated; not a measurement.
{"fragment": "F", "formula": "F", "covered_by": "Si*, 18 in the cell, or 14.5 a nm²", "face": "tetragonal WSi₂(112)", "about": "Part of a network of reactions for the thermal atomic layer deposition of WSi2 on itself. The slab was cut from the crystal at rev-vdW-DF2's lattice (a = 3.226, c = 7.858 Å), and is 8.4 Å thick, with its lowest 57% of atoms held and Si outermost. In rev-vdW-DF2 it had the lowest surface energy of 19 endings of 9 low-index faces that aren't polar, each in its smallest cell, at chemical potentials midway between those of the film's equilibria with its two neighbouring solids. In rev-vdW-DF2's tests of this slab with Cl, CO and an adatom, a finer k-mesh than the energies' moved an energy of adsorption by up to 0.005 eV (0.3%), a wider cell (where the site was the same) by 0.04 eV (2.4%), and more held layers by 0.09 eV (5.5%), where the percentages are of those energies' mean size. Its outer atoms shift off their symmetric places, in patterns that lie within 0.02 eV a cell of one another. The film is taken to be this form of the crystal, though it may grow in another, or be amorphous.", "method": "Plane-wave PAW DFT in our DFT code. rev-vdW-DF2 made the structures and vibrations, from starts that learned potentials proposed, and r²SCAN+rVV10, optB88-vdW and RPBE are single points on those structures. optB88-vdW is close kin to rev-vdW-DF2, so their agreement shows little. RPBE has no dispersion, so it binds large fragments too weakly, to the slab and to each other. A star marks what is adsorbed. Energies are electronic, with no zero-point energy unless they say so. PET-MAD ran with D3 dispersion. The slab is W24Si60, with its lowest 48 atoms held, in a cell of 1.24 nm² by 25 Å, with a dipole correction. Its k-mesh is 2×2 shifted for structures and 3×3 for energies, which are extrapolated from a Gaussian smearing of 0.2 eV. Each energy had a search for lower electronic states. rev-vdW-DF2's also tested for a magnet, and the other methods have spin only where it found one. In a bond or a structure the slab's atoms are marked (s) and the layer's (l), and z is from the slab's highest atom under the layer alone. Atoms count as bonded within 1.22 times the sum of their covalent radii plus 0.1 Å, and hollows of different stacking aren't told apart. Wavenumbers are with the slab held still, so by the reduced mass the stretch of a bond to one of its atoms is too low, by up to about half where that atom is much the lighter. The layer is held still too, so the stretch of a heavy atom's bond to one of its light atoms can be several times too low. The layer serves as the surface. Its atoms stay near their places in the lowest arrangement found in which all touch the slab, and none of the slab's moves by over about 1.8 Å. Each energy is taken against that layer alone. Whatever the equation names is added to the whole layer. Whether such a layer would form, or last at a process's temperature, isn't tested here.", "the_layer_alone_in_rev-vdW-DF2": {"copies_by_their_bonds": {"Si to 1 Si": 7, "Si to 2 Si and 1 W": 6, "Si to 2 Si": 2, "Si to 1 Si and 1 W": 1, "Si to 3 Si and 1 W": 1, "Si to 3 Si": 1}, "contacts_of_bonding_length_between_copies": {"Si–Si": 27}, "it_rebuilds_the_face": "It moves atoms of the slab by up to about 1.4 Å."}, "known_errors": ["Against 9 binding energies of H, O and small molecules on Ru, Rh and Ir, derived from measurements, the mean absolute error was 0.33 eV (29% of the mean size) in rev-vdW-DF2, 0.49 (43%) in r²SCAN+rVV10, 0.33 (29%) in optB88-vdW and 0.29 (25%) in RPBE. In rev-vdW-DF2, all of them were too strong. RPBE's error is mostly that of NH₃ and two alkanes, which it binds too weakly or not at all. In rev-vdW-DF2, 7 differences between them of over 0.2 eV (0.61 on average) were 25% off, and 100% had the right sign. So rev-vdW-DF2 missed our pass mark (0.2 eV and 25%, with differences under 50% off and 85% right in sign). Trends between faces are barely tested. No measured case had a halogen, a precursor or a large ligand, or was on Mo or a compound.", "That check is of clean faces. Among spectators only two values were checked, water's binding among O on Ru and CO's barrier to burning among O on Rh (with 0.44 of a layer, against the measured 0.5), and the mean absolute error was 0.18 eV (20% of the mean size) in rev-vdW-DF2, 0.33 (37%) in r²SCAN+rVV10, 0.18 (21%) in optB88-vdW and 0.27 (30%) in RPBE. These are too few for a pass.", "A lower arrangement may exist. A fragment that is no step's reactant has seldom had such a start.", "Of 161 random states and tops on covered faces, a search twice as long from another seed found one lower by over 0.1 eV for 29 (18%), by 1.12 eV at most, and only a higher one for 25. It found one for 1 of the 2 that had none.", "In 14 random cases with no spin in the narrower cells, VASP's r²SCAN+rVV10 gave the saddles' heights over their two ends within 0.008 eV of this program's on average (1.0% of their mean size), and 0.04 eV at worst."], "search": "The learned potential PET-MAD relaxed 32 starts. Another learned potential relaxed the lowest again, with more starts. DFT relaxed 3 of the proposed structures.", "reaction": "F(g) → F*", "its_energy_eV": {"covered": {"rev-vdW-DF2": -5.62, "r²SCAN+rVV10": -5.51, "optB88-vdW": -5.75, "RPBE": -5.21, "range": "0.54 eV, 10% of their mean size (0.24 eV without RPBE)", "signs": "agree"}, "clean": {"rev-vdW-DF2": -5.66, "r²SCAN+rVV10": -5.61, "optB88-vdW": -5.63, "RPBE": -5.26}}, "rise_from_the_clean_face_eV": {"rev-vdW-DF2": 0.04, "r²SCAN+rVV10": 0.1, "optB88-vdW": -0.12, "RPBE": 0.05, "range": "0.22 eV, of values near zero (0.22 eV without RPBE)", "signs": "differ"}, "in_rev-vdW-DF2": {"bonded": "F to 1 Si", "bonded_on_the_clean_face": "F to 1 Si", "bonds_to_the_slab_Å": {"F1–Si(l)": [1.63]}, "bader_charge_e": -0.86, "work_function_eV": {"the_layer_alone": 4.77, "with_it": 4.95}, "structure_Å": "F1 0.00 0.00 4.07; Si(l) -0.27 0.71 2.63"}, "notes_on_the_results": {"doubts": ["F* moves an atom of the slab or the layer by 1.47 Å, so it doesn't simply lie on the face as that was cut."]}, "run_times": ["a search for a fragment's layers with the learned potential PET-MAD (113 atoms): 3,032 s on 16 vCPUs (AMD EPYC).", "anneals by molecular dynamics, and relaxations with a learned potential, and not DFT (102 atoms): 103 s on one shared H100.", "relaxations with a learned potential, and not DFT, 2 runs (102 to 103 atoms): 2 to 4 s each on one shared H100.", "rev-vdW-DF2 relaxation of a slab in our DFT code, 8 runs (102 to 103 atoms): 54 to 123 s each on 16 vCPUs (AMD EPYC, Intel Xeon).", "rev-vdW-DF2 single point on a slab in our DFT code, with a search for lower electronic states, 3 runs (102 to 103 atoms): 84 to 286 s each on 16 vCPUs (AMD EPYC, Intel Xeon).", "a search for a fragment's poses with the learned potential PET-MAD (103 atoms): 95 s on 16 vCPUs (Intel Xeon).", "r²SCAN+rVV10 single point on a slab in our DFT code, with a search for lower electronic states, 2 runs (102 to 103 atoms): 140 to 164 s each on 16 vCPUs (AMD EPYC).", "optB88-vdW single point on a slab in our DFT code, with a search for lower electronic states, 2 runs (102 to 103 atoms): 56 to 58 s each on 16 vCPUs (AMD EPYC, Intel Xeon).", "RPBE single point on a slab in our DFT code, with a search for lower electronic states, 2 runs (102 to 103 atoms): 34 to 39 s each on 16 vCPUs (AMD EPYC).", "rev-vdW-DF2 force constants of an adsorbate by finite differences in our DFT code (103 atoms): 86 s on 16 vCPUs (AMD EPYC)."]}